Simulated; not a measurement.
{"formula": "Sr5Sb3O", "space_group": "I4/mcm", "property": "Mössbauer parameters", "of": {"nucleus": "121Sb"}, "method": {"name": "r²SCAN+rVV10", "program": "dft", "known_error": "In our tests its isomer shifts missed 16 measured ones by 0.5 mm/s on average, and its quadrupole couplings missed 83 measured ones of various elements, three of them Sb's, by 10% in the median."}, "notes": ["The parameters are for atoms at rest. Velocities are for the γ ray of 37.13 keV. The coupling is eQVzz, for the ground level's tabulated quadrupole moment Q of −543 mb (Stone, IAEA, INDC(NDS)-0833, 2021). A site's number counts its element's sites in the structure's order.", "The hyperfine field rests on the calculated magnetic order, leaves out its orbital and dipolar parts, and isn't given as a value. At Sb in Pd₂MnSb it was 15% too large (Phys. Rev. C 13, OSTI 7362589).", "The isomer shift is against InSb, from the density at the nucleus by a straight line that is fitted to the measured shifts of 16 sites. In our tests that line put InSb itself at +0.47 mm/s, and not at zero. How well it ranks similar crystals hasn't been tested.", "Spin–orbit coupling is left out, which can move the gradients at and beside Sb. In our tests it moved some heavy elements' by next to nothing, and Bi's in Bi₂Se₃ by over half.", "The gradients are those of the magnetic state, whose order, uneven filling of the orbitals or slight distortion can give a site a gradient or an asymmetry that the structure's symmetry forbids.", "The remaining notes are on the crystal's structure and ground state.", "With spin–orbit coupling a gap in r²SCAN+rVV10 is usually too narrow, so it needn't be nearer the real one than the gap without.", "r²SCAN+rVV10 can choose the wrong magnetic order, or give one to a crystal that really has none."], "caution": "The crystal's structure or ground state is in some doubt; see the notes after the results.", "structure": {"cell": {"a": 8.674, "c": 15.148}, "sites": [["Sr", "4c", 0, 0, 0], ["Sr", "16l", 0.1495, 0.6495, 0.1522], ["Sb", "4a", 0, 0, 0.25], ["Sb", "8h", 0.3582, 0.8582, 0], ["O", "4b", 0, 0.5, 0.25]], "relaxed_in": "r²SCAN+rVV10", "starting_structure": "a calculated one from the Alexandria database"}, "values": {"sites": {"Sb1": {"isomer_shift_mm_per_s": 1.43, "quadrupole_coupling_mm_per_s": -0.61, "Vzz_1e21_V_per_m2": 1.4, "asymmetry": 0.02, "Vzz_axis": "along c (towards a neighbouring Sr)", "contact_hyperfine_field_T": null}, "Sb2": {"isomer_shift_mm_per_s": 0.83, "quadrupole_coupling_mm_per_s": -11.49, "Vzz_1e21_V_per_m2": 26.2, "asymmetry": 0.02, "Vzz_axis": "at right angles to c (towards a neighbouring Sb)", "contact_hyperfine_field_T": null}}, "mean_isomer_shift_mm_per_s": 1.03}, "ground_state": {"method": "r²SCAN+rVV10", "program": "dft", "energy_above_hull_meV_per_atom": 28, "magnetic_order": "antiferromagnetic"}, "notes_on_the_results": {"notes": ["At Sb1 the calculation gives a contact hyperfine field of zero.", "At Sb2 the calculation gives a contact hyperfine field of size 12.8 to 17.8 T.", "By Löwdin's projections, Sb1's valence shell holds 1.50 s and 4.04 p electrons, of which the p orbital along the axis of Vzz holds 1.35 electrons, and the two across it 1.35 each on average; Sb2's valence shell holds 1.48 s and 3.86 p electrons, of which the p orbital along the axis of Vzz holds 1.10 electrons, and the two across it 1.38 each on average. These counts move charge from anions to cations, so they compare only between sites with like neighbours, and to about 0.03 electron. In our tests such counts followed large changes of a gradient, but not always those of about 10%. In a few test crystals an s electron was worth about −19 mm/s of shift, and a p electron +1.", "The remaining notes are on the crystal's structure and ground state.", "In r²SCAN+rVV10, a gap as narrow as this crystal's is often half the real one, or less."]}, "run_times": {"this_property": ["r²SCAN+rVV10 single point with electric field gradients (36 atoms, 108 k-points, spin-polarised): 2.3 min on 16 vCPUs (AMD EPYC).", "r²SCAN+rVV10 single point (36 atoms, 108 k-points, spin-polarised): 3.6 min on 16 vCPUs (AMD EPYC).", "Together these used 94 vCPU-minutes."]}}